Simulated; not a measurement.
{"formula": "Ca2MgPt3Ge4", "space_group": "P-4m2", "property": "relaxed structure and formation energy", "method": {"name": "r²SCAN", "program": "our DFT code", "known_error": "On alloys and other crystals with few anions or none in our tests, it missed measured formation enthalpies by 0.05 eV per atom and volumes by 1.5% on average. Its competing phases and elements may have used any of our builds. Put on one zero, their energies agreed within 0.13 meV per atom in nine of ten, but about one magnetic run in fifty ended in another state."}, "notes": ["A learned potential took the relaxation's first steps, and DFT finished it. No distortion of lower symmetry was looked for, except any that an order of spins or orbitals brings, so the crystal may be unstable against one.", "The values with spin–orbit coupling rest on a further run, with no atom moved. All the others leave it out. In our tests on six compounds, our DFT code and VASP differed by 0.01 eV per atom on average in the coupling's effect on the formation energy.", "The hull is built from a list of measured and predicted phases of these elements, in the same method. Most of those were relaxed by a learned potential and then loosely by DFT, which in a few left the potential's cell as it was.", "In our tests the cohesive energies of 22 transition metals missed by 0.4 eV per atom on average, and a compound carries its elements' errors in proportion.", "The states at the Fermi level are averaged over about 0.1 eV.", "A label such as Pt1 counts that element's sites, in the structure's order.", "The formation energy is relative to fcc Ca, hcp Mg, fcc Pt and diamond Ge.", "Our list of phases has no other structure of this formula, so none was compared."], "structure": {"cell": {"a": 4.251, "c": 10.649}, "sites": [["Ca", "2g", 0, 0.5, 0.2539], ["Mg", "1a", 0, 0, 0], ["Pt", "1b", 0.5, 0.5, 0], ["Pt", "2g", 0, 0.5, 0.6233], ["Ge", "1c", 0.5, 0.5, 0.5], ["Ge", "1d", 0, 0, 0.5], ["Ge", "2g", 0, 0.5, 0.8546]], "relaxed_in": "r²SCAN", "before_relaxation": {"source": "a calculated one from the Alexandria database", "space_group": "P-4m2", "cell": {"a": 4.248, "c": 10.916}, "sites": [["Ca", "2g", 0, 0.5, 0.2525], ["Mg", "1a", 0, 0, 0], ["Pt", "1b", 0.5, 0.5, 0], ["Pt", "2g", 0, 0.5, 0.6274], ["Ge", "1c", 0.5, 0.5, 0.5], ["Ge", "1d", 0, 0, 0.5], ["Ge", "2g", 0, 0.5, 0.8544]]}}, "values": {"formation_energy_eV_per_atom": -0.761, "energy_above_hull_meV_per_atom": 52, "cohesive_energy_eV_per_atom": 4.6, "band_gap_eV": 0.0, "states_at_fermi_level_per_eV_per_atom": 0.45, "unenhanced_sommerfeld_coefficient_mJ_per_K2_per_mol_of_atoms": 1.05, "density_g_per_cm3": 8.46, "volume_Å3_per_atom": 19.24, "magnetic_order": "none", "formation_energy_with_spin_orbit_eV_per_atom": -0.749, "band_gap_with_spin_orbit_eV": 0.0, "states_at_fermi_level_with_spin_orbit_per_eV_per_atom": 0.44, "dimensions_of_bonding": 3, "is_polar": false, "nearest_neighbours_Å": {"Pt–Ge": 2.46, "Mg–Ge": 2.63, "Ca–Ge": 3.22}, "neighbours": {"Ca": "8 Ge (4 at 3.22 and 4 at 3.37 Å), 6 Pt (4 at 3.28 and 2 at 3.44 Å) and 2 Mg at 3.44 Å", "Mg": "4 Ge at 2.63 Å, 4 Pt at 3.01 Å and 4 Ca at 3.44 Å", "Pt1": "4 Ge at 2.63 Å, 4 Mg at 3.01 Å and 4 Ca at 3.44 Å", "Pt2": "5 Ge (1 at 2.46 and 4 at 2.50 Å) and 4 Ca at 3.28 Å", "Ge1 and Ge2": "4 Pt at 2.50 Å, 4 Ge at 3.01 Å and 4 Ca at 3.37 Å [distorted cuboctahedron]", "Ge3": "3 Pt (1 at 2.46 and 2 at 2.63 Å), 2 Mg at 2.63 Å and 4 Ca at 3.22 Å"}, "shortest_distances_of_other_pairs_Å": {"Pt–Pt": 3.99}, "lowest_mixture_of_other_formulas": [{"formula": "CaMgPt2Ge2", "space_group": "P-3m1", "share_of_atoms": 0.6, "formation_energy_eV_per_atom": -0.83, "structure_is_from": "Alexandria"}, {"formula": "CaPtGe2", "space_group": "Immm", "share_of_atoms": 0.4, "formation_energy_eV_per_atom": -0.787, "structure_is_from": "the Materials Project"}], "energy_above_that_mixture_meV_per_atom": 52}, "notes_on_the_results": {"notes": ["No lower state came from starting with parallel spins."]}, "run_times": {"relaxation_and_ground_state": ["The learned potential PET-MAD, first guess at the structure, which DFT may not use (10 atoms): 14 s on 4 vCPUs (AMD EPYC).", "Our DFT code, r²SCAN single point, 5 runs (10 atoms): from 14 s (192 k-points, light settings) to 28 s (432 k-points) on 4 vCPUs (AMD EPYC), summing to 1.7 min.", "Our DFT code, r²SCAN relaxation (10 atoms, 196 k-points, 5 steps): 30 s on 4 vCPUs (AMD EPYC).", "Our DFT code, r²SCAN single point with band energies (10 atoms, 256 k-points, bands at 115 k-points): 14 s on 16 vCPUs (AMD EPYC).", "Our DFT code, r²SCAN single point with density of states (10 atoms, 147 k-points, 1,176-point k-mesh for the density of states): 12 s on 16 vCPUs (AMD EPYC).", "Our DFT code, r²SCAN+SOC single point with density of states (10 atoms, 147 k-points, 1,176-point k-mesh for the density of states): 47 s on 16 vCPUs (AMD EPYC).", "Together these used 29 vCPU-minutes."]}}